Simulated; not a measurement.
{"formula": "Ba3CaSi2", "space_group": "Ibam", "property": "point defect", "of": {"defect": "La on Ba's site", "site": ["Ba", "4a", 0, 0, 0.25]}, "method": {"name": "DD-RSH-CAM supercell at one k-point, with the atoms held where r²SCAN left them after a search in PBEsol, and corrected for its size", "program": "VASP 6.6.1, with our DFT code for the band gap and the permittivities, and pydefect 0.10.1 for the correction", "known_error": "Seventeen donors' levels were 0.19 eV from measured ones on average, but the six deeper than 0.1 eV were 0.4 off and the worst 1.7."}, "notes": ["Only the nearest neighbours are listed, so longer bonds may be left out.", "A shallow level's depth isn't the hybrid's own, since the model takes its mass and permittivity from the study in r²SCAN."], "caution": "Some of these results are doubtful; see the notes after them.", "values": {"host_band_gap_eV": 0.23, "stable_charges": [1, 0], "further_charges_may_be_stable": true, "transition_levels": [{"charges": "+1/0", "above_valence_band_eV": 0.23, "below_conduction_band_eV": 0.0, "kind": "shallow donor"}]}, "structure": {"cell": {"a": 7.693, "b": 16.066, "c": 7.276}, "sites": [["Ba", "4a", 0, 0, 0.25], ["Ba", "8j", 0.204, 0.313, 0], ["Ca", "4b", 0.5, 0, 0.25], ["Si", "8j", 0.2225, 0.6131, 0]], "relaxed_in": "r²SCAN", "starting_structure": "a calculated one from the Alexandria database"}, "ground_state": {"method": "r²SCAN", "program": "our DFT code", "energy_above_hull_meV_per_atom": 44, "magnetic_order": "none"}, "notes_on_the_results": {"notes": ["Those differ slightly, which adds to the error of any difference between the runs, and can by itself fail a check.", "Charges from +1 to −1 were calculated, in a supercell of 48 atoms whose images lie 10.6 Å apart. There, at one mean-value k-point, away from Γ, VASP relaxed ten defect structures with PBEsol, and then, with r²SCAN, the best at each charge that the defect held. A relaxation stops, often at its first step in the second functional, once it is predicted to gain under 4 meV more in the first or 8 meV in the second, and that gain is counted. One that runs out of steps may have up to 50 meV left. The size correction (after Kumagai and Oba) uses a static permittivity of 21 to 63 by axis, from our DFT code's perturbation theory with r²SCAN. That functional gives this crystal a direct gap of only 0.15 eV, so the permittivity is a rough one, from a coarse k-mesh that avoids the points of high symmetry. Of two sites it is on the one that is lowest at a charge of +1, by 0.58 eV in PBEsol. Its other charges were started only there, and on another site its levels may differ.", "VASP then ran DD-RSH-CAM on two of the defect's structures and on the perfect cell, with the atoms held. Those are the states that were stable in r²SCAN or might become so, with any other spin that lay lowest in PBEsol but that neither of the two could hold, and the hybrid hasn't tested any other charge. The valence-band top is the perfect cell's highest level, moved by r²SCAN's step from its k-point to the true top, and the gap of 0.2 eV is DD-RSH-CAM's by our DFT code. DD-RSH-CAM's share of exact exchange falls from 100% at short range to 6% at long range, which is the inverse of the crystal's electronic permittivity, and is half way between at 0.4 Å.", "As the Fermi level rises through the gap, the defect's charge goes from +1 to 0. (+1/0) is shallow: no deeper state of its electron was found, and a hydrogen-like model with a calculated band mass of 0.19 free-electron masses binds it by under 0.01 eV. No negative state was found to be stable in the gap.", "Counting from the valence-band top, the study from r²SCAN's energies, in HSE06's gap of 0.3 eV, has (+1/0) shallow, under 0.01 eV from the conduction-band bottom by a hydrogen-like model.", "At a charge of +1, it has 4 Si at 3.12 Å, 2 Ba at 3.70 Å and 2 Ca at 3.84 Å, where Ba had 4 Si at 3.34 Å, 2 Ba at 3.64 Å and 2 Ca at 3.85 Å.", "Where La has a partly filled d or f shell, its levels are less sure, since its structures and spins come from semilocal functionals, and a hybrid too can misplace such a shell. At a charge of −1 the extra electrons spread widely from each of the search's usual starting structures that settled in PBEsol, whose conduction band lies too low. So three distorted starting structures were relaxed again at a k-point where that band lies 0.16 eV higher. None gave a settled structure with those electrons localised in the gap. A DX centre isn't ruled out.", "The remaining notes are on the crystal's structure and ground state.", "In r²SCAN, a gap as narrow as this crystal's is often half the real one, or less."]}, "run_times": {"this_property": ["Our DFT code, r²SCAN DFPT permittivity and Born charges with their ground state (12 atoms, 96 k-points, 384-point k-mesh for the density and further k-points of its own for the field's response): 1.9 min on 16 vCPUs (Intel Xeon).", "Our DFT code, RPA@r²SCAN dielectric matrix at one q-point with its ground state (12 atoms, 3 k-points, 1,876 empty bands, 150 eV screening cutoff): 59 s on 16 vCPUs (Intel Xeon).", "Our DFT code, DD-RSH-CAM single point (12 atoms, 32 k-points): 2.0 min on 16 vCPUs (Intel Xeon).", "Our DFT code, DD-RSH-CAM's screened stand-in single point with band energies, 4 runs (12 atoms, 32 k-points): from 2.8 min (bands at 1 k-point) to 5.9 min (bands at 4 k-points) on 16 vCPUs, summing to 17 min.", "Our DFT code, r²SCAN single point, 2 runs (12 atoms): 5 s (24 k-points) and 9 s (96 k-points) on 4 vCPUs (AMD EPYC).", "Our DFT code, HSE06 single point with band energies, 3 runs (12 atoms, 32 k-points): from 2.4 min to 3.3 min (both of those: bands at 4 k-points) on 16 vCPUs, summing to 8.3 min.", "Our DFT code, r²SCAN single point with band energies (12 atoms, 48 k-points, bands at 4 k-points): 17 s on 4 vCPUs (Intel Xeon).", "Our DFT code, r²SCAN DFPT permittivity and Born charges with their ground state (12 atoms, 16 k-points): 2.3 min on 16 vCPUs (AMD EPYC).", "Our DFT code, r²SCAN DFPT Γ-point phonons with their ground state (12 atoms, 16 k-points): 9.3 min on 16 vCPUs (Intel Xeon).", "pydefect, finite-size charge corrections, 16 runs: 2 to 6 s each on 4 vCPUs (AMD EPYC), summing to 48 s.", "Its runs, timed or not, include those on the perfect crystal, and the semilocal search for the defect's structures."]}}